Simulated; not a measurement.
{"formula": "Ce7Rh3", "space_group": "P6_3mc", "property": "electron–phonon coupling and superconductivity", "method": {"name": "An attempt at harmonic phonons and their coupling to the electrons by linear response in r²SCAN, without spin–orbit coupling, and then at the isotropic Eliashberg equations, with an assumed μ* of 0.13, the conventional value (arXiv:cond-mat/9604124), which we take at the phonons' root mean square energy", "program": "dft", "known_error": "In our tests on 39 superconductors it gave 0.3 to 5.5 times the measured transition temperature, and typically 1.3 times, on 20 its λ was typically 1.5 times the value inferred from experiment, and a few metals that hardly superconduct, or don't, got transitions of up to 12 K, but no crystal in those tests has f electrons among its bands."}, "notes": ["The DFT code relaxed the crystal again in r²SCAN, where its volume is 9.3% smaller, its cell's proportions change by 4% and its atoms move by up to 0.42 Å. Linear response gave its harmonic phonons and their coupling to the electrons, on a mesh that stands for a supercell 12 Å wide. The electrons' smearing of 0.4 eV, with which the phonons were calculated, can hide a weak charge-density wave. For the sums over the Fermi surface, the phonons and their coupling were interpolated onto a much denser mesh.", "r²SCAN treats the f electrons of Ce as ordinary band electrons, which is wrong where they are nearly localised. Their repulsion, which is left out, makes them heavier, and can break pairs or bind them without phonons, so the real heat capacity and transition may be quite different. Spin–orbit coupling is left out, which may matter with Ce.", "The remaining notes are on the crystal's structure and ground state.", "r²SCAN leaves the 4f electron of trivalent Ce at the Fermi level, which can make an insulator a metal. A partly filled 4f shell has several states in r²SCAN, and a calculation can end in one that is up to 0.1 eV per atom above the lowest.", "r²SCAN can give a metal moments that are too large, or that the real one lacks, and can choose the wrong order."], "values": {"electron_phonon_coupling_lambda": null, "superconducting_temperature_K": null}, "structure": {"cell": {"a": 9.817, "c": 6.454}, "sites": [["Ce", "2b", "1/3", "2/3", 0], ["Ce", "6c", 0.1252, 0.8748, 0.242], ["Ce", "6c", 0.4637, 0.5363, 0.5252], ["Rh", "6c", 0.1866, 0.8134, 0.7651]], "relaxed_in": "r²SCAN", "starting_structure": "a calculated one from the Materials Project"}, "ground_state": {"method": "r²SCAN", "program": "dft", "energy_above_hull_meV_per_atom": 0, "magnetic_order": "ferromagnetic"}, "notes_on_the_results": {"notes": ["No value is given. The ground state has moments, which a run in PBEsol didn't keep, and this calculation is of the crystal without them.", "r²SCAN relaxes it to a rather different crystal. It is a semimetal or a poor metal, with a plasma energy of 1.4 eV in r²SCAN, whose few carriers depend too much on the functional and the mesh. The run's numbers follow all the same. They may be far off.", "Coupling: λ = 1.26, with 2.28 states per eV per atom at r²SCAN's Fermi level. The phonons that couple have a logarithmic mean of 5.7 meV and a root mean square of 6.9 meV, so λ⟨ω²⟩ = 60 meV². That product goes inversely as the mass of the atoms that move, so it weighs light atoms most, and compares the strength of scattering only between crystals of like masses. The highest phonon is 17.3 meV.", "Phonons under 5.6 meV give half of λ. By wavevector, the 46% of the zone that couples most strongly gives half. The three lowest of the 60 branches give 18%. By the atoms that move, Ce gives 0.98 and Rh gives 0.28.", "Transition: the isotropic Eliashberg equations give 5.8 K with an assumed repulsion of μ* = 0.13 at the phonons' root mean square energy, 6.7 K with 0.10 and 4.9 K with 0.16. McMillan's formula gives 5.6 K, and Allen and Dynes's 6.1 K.", "The anisotropic equations, which let the gap vary over the Fermi surface as it can in a clean crystal, and follow the density of states away from the Fermi level, give 5.6 K. At a quarter of that temperature, the middle 90% of the states at the Fermi level have gaps of 0.79 to 1.10 meV, a spread of 31% of their mean.", "The coupling makes the electrons 1 + λ = 2.26 times as heavy, and with that their heat capacity over the temperature is γ = 121.36 mJ/(mol K²) per formula unit. The bands alone give a plasma energy of E = 1.4 eV and a Fermi speed of v = 0.09 × 10⁶ m/s, in the mean over directions. Without defects, the London penetration depth is then ħc√(1 + λ)/E = 211 nm. Mitrović's fit gives a superconducting gap of Δ = 1.02 meV for the isotropic transition, and so a coherence length of ħv/(πΔ(1 + λ)) = 8.18 nm.", "With an eighth of the points on the mesh for the Fermi surface, λ comes out 1% lower, and the transition within 0.1 K. The density of states on the mesh for the Fermi surface is 8% above the converged one, so λ is probably about as much too high. The figure that is given for the states at the Fermi level is the converged one, and not the mesh's. The phonons' own mesh wasn't refined."]}, "run_times": {"this_property": ["r²SCAN single point (20 atoms, 36 k-points): 30 s on 4 vCPUs (Intel Xeon).", "r²SCAN single point (20 atoms, 200 k-points): 12 s on 16 vCPUs (AMD EPYC).", "r²SCAN relaxation (20 atoms, 96 k-points, 8 steps): 25 s on 16 vCPUs (AMD EPYC).", "r²SCAN DFPT electron–phonon coupling with its ground state, Boltzmann resistivity and Eliashberg equations (20 atoms, 6×6×6 k-mesh, 2×2×2 q-mesh, 14×14×14 fine k- and q-mesh): 2.0 h on 60 vCPUs (Intel Xeon).", "Together these used 119 vCPU-hours."]}}